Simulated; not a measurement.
{"formula": "Ni(O2)2F2", "space_group": "Pca2_1", "property": "spontaneous polarisation and its reversal", "method": {"name": "r²SCAN+rVV10, with a search for a non-polar structure from which the Berry phase could be followed, at 0 K", "program": "The DFT code, with our own scripts for that search", "known_error": "The error of these figures isn't known, since our tests against measurement counted no such run."}, "notes": ["Of six far references that were found, DFT was given only the nearest two.", "References were sought only in the cell of the crystal's magnetic order. An antipolar order that needs a larger cell wasn't tried, and could lie far lower, even below the crystal.", "The search can miss a real ferroelectric, as in our tests it did NaNO₂, which reverses by turning its groups.", "The remaining notes are on the crystal's structure and ground state.", "Without a U, the gap in r²SCAN+rVV10 of a compound with moments on an open d shell can be several times too narrow.", "r²SCAN+rVV10 can choose the wrong magnetic order, or give one to a crystal that really has none."], "caution": "Some of these results are doubtful; see the notes after them.", "structure": {"cell": {"a": 14.265, "b": 4.8, "c": 5.22}, "sites": [["Ni", "4a", 0.205, 0.3173, 0], ["O", "4a", 0.0512, 0.4846, 0.3078], ["O", "4a", 0.1098, 0.5766, 0.1616], ["O", "4a", 0.095, 1.0738, 0.8875], ["O", "4a", 0.081, 1.0071, 0.6669], ["F", "4a", 0.207, 0.0994, 0.3037], ["F", "4a", 0.1981, 0.5219, 0.6872]], "relaxed_in": "r²SCAN+rVV10", "starting_structure": "a calculated one from the Alexandria database"}, "values": {"spontaneous_polarisation_μC_per_cm2": null, "switching_barrier_upper_bound_meV_per_atom": null, "polar_well_depth_upper_bound_meV_per_atom": null, "ideal_switching_field_upper_bound_MV_per_cm": null}, "ground_state": {"method": "r²SCAN+rVV10", "program": "dft", "energy_above_hull_meV_per_atom": 130, "magnetic_order": "antiferromagnetic"}, "notes_on_the_results": {"notes": ["This run failed a check, so its figures are only in these notes, as calculated, and aren't given as values. The non-polar structure that was found is so distant that, without a firm path to it, it says little of the polar well.", "No polarisation or barrier is given. The reference is a non-polar structure halfway to the reversed crystal, but its moments aren't the crystal's. Each atom is taken straight to a nearby place of its kind in the reversed copy, so routes on which a group turns far, and most on which layers slide, aren't tried.", "Relaxed with its symmetry held, the reference has space group Pbcm, and came out 634 meV per atom above the crystal.", "With its own axes and origin, it has a = 4.684 Å, b = 14.273 Å and c = 4.985 Å, with Ni at 4d (0.1151, 0.1918, 0.25), O at 4d (0.1882, 0.6206, 0.25), O at 4d (0.3795, 0.4137, 0.25), O at 8e (0.255, 0.0619, 0.5346), F at 4c (0.3589, 0.25, 0) and F at 4d (0.0975, 0.797, 0.25).", "The reference lies so high that it says little of how firmly the crystal is polar, and no depth is given for the polar well.", "The search found only far references, which take a large shear, or a shift of over 1.2 Å for some atom or 0.56 Å as a root mean square. A real crystal may well not switch by so long a route.", "The remaining notes are on the crystal's structure and ground state.", "The crystal's relaxation moved far from the starting structure."]}, "run_times": {"this_property": ["The learned potential PET-OMat, screening of polarisation-switching paths (56 atoms, 6 paths): 3.8 min on 4 vCPUs (AMD EPYC).", "r²SCAN+rVV10 relaxation, 7 runs (56 atoms, spin-polarised): from 38 s (60 k-points, 2 steps) to 2.5 min (16 k-points, 22 steps) on 16 vCPUs (AMD EPYC), summing to 9.4 min.", "r²SCAN+rVV10 relaxation, with its SCF unconverged (56 atoms, 16 k-points, spin-polarised, 5 steps): 14 min on 16 vCPUs (AMD EPYC).", "r²SCAN+rVV10 relaxation, unconverged (56 atoms, 16 k-points, spin-polarised, 30 steps): 1.8 h on 32 vCPUs (AMD EPYC).", "r²SCAN+rVV10 single point with band energies, 2 runs (56 atoms, 60 k-points, spin-polarised): 73 s (bands at 35 k-points) and 98 s (bands at 74 k-points) on 16 vCPUs (AMD EPYC).", "Together these used 64 vCPU-hours."]}}